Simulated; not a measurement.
{"formula": "Cu2AuSnSe4", "space_group": "I-42m", "property": "Mössbauer parameters", "of": {"nucleus": "119Sn"}, "method": {"name": "r²SCAN", "program": "dft", "known_error": "In our tests its isomer shifts missed 27 measured ones by 0.12 mm/s on average, and its splittings were typically a quarter off, and too large for tin(II)."}, "notes": ["The parameters are for atoms at rest. Velocities are for the γ ray of 23.87 keV. The splitting has the sign of eQVzz, for the excited level's tabulated quadrupole moment Q of −132 mb (Stone, IAEA, INDC(NDS)-0833, 2021).", "The isomer shift is against CaSnO₃ or SnO₂, from the density at the nucleus by a straight line that is fitted to the measured shifts of 27 sites. How well it ranks similar crystals hasn't been tested.", "Spin–orbit coupling is left out, which can move the gradients at and beside Au and Sn. In our tests it moved some heavy elements' by next to nothing, and Bi's in Bi₂Se₃ by over half."], "values": {"sites": {"Sn": {"isomer_shift_mm_per_s": 1.97, "quadrupole_splitting_mm_per_s": 0.21, "Vzz_1e21_V_per_m2": -2.57, "asymmetry": 0, "Vzz_axis": "along c"}}}, "structure": {"cell": {"a": 5.764, "c": 11.415}, "sites": [["Cu", "4d", 0, 0.5, 0.25], ["Au", "2a", 0, 0, 0], ["Sn", "2b", 0, 0, 0.5], ["Se", "8i", 0.2489, 0.2489, 0.1388]], "relaxed_in": "r²SCAN", "starting_structure": "a calculated one from the Alexandria database"}, "ground_state": {"method": "r²SCAN", "program": "dft", "energy_above_hull_meV_per_atom": 55, "magnetic_order": "none"}, "notes_on_the_results": {"notes": ["By Löwdin's projections, Sn's valence shell holds 1.36 s and 2.02 p electrons, of which the p orbital along the axis of Vzz holds 0.69 electrons, and the two across it 0.66 each on average. These counts move charge from anions to cations, so they compare only between sites with like neighbours, and to about 0.03 electron. In our tests an imbalance of under 0.2 electron followed the gradient poorly. In a few test crystals an s electron was worth about +3.6 mm/s of shift, and a p electron −0.4."]}, "run_times": {"this_property": ["r²SCAN single point with electric field gradients (8 atoms, 2,000 k-points): 23 s on 16 vCPUs (AMD EPYC).", "r²SCAN single point with electric field gradients (8 atoms, 972 k-points): 34 s on 4 vCPUs (AMD EPYC).", "r²SCAN single point (8 atoms, 432 k-points): 33 s on 4 vCPUs (AMD EPYC).", "Together these used 11 vCPU-minutes."]}}